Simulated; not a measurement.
{"formula": "Sr2AlNbO6", "space_group": "Fm-3m", "property": "barrier to an ion's migration", "of": {"ion": "Sr", "charge": 2, "mechanism": "vacancy", "path": "the easiest"}, "method": {"name": "HSE06 in a supercell, on paths from nudged elastic bands in the learned potential PET-MAD", "program": "The DFT code, with UPET 0.3.1 and ASE 3.30 for the paths", "known_error": ""}, "notes": ["The barrier is the least energy, above the lowest form of one isolated vacancy, at which the hops that were found join into an endless path. The energy to make the vacancy, its binding to other defects, and zero-point motion are left out.", "The supercell has 80 atoms and repeats every 11.0 Å, with the crystal's lattice held. The vacancy is made by removing Sr²⁺, against a uniform background charge, so no polaron goes with it. The lattice is r²SCAN's, and HSE06's own could give another barrier. The potential has no notion of charge, so its own energies may be those of another charge.", "The potential's own figures and the size corrections come from structures that the learned potential PET-MAD relaxed and DFT didn't. The potential was trained on r²SCAN, and has no notion of charge.", "Each energy has its own size correction, for the strain between the defect and its periodic copies, which the potential finds in a cell of 320 atoms. By a sum over point charges, the charge's interaction with its copies makes the barrier too high by about 0.9 eV divided by the static permittivity, which wasn't calculated.", "HSE06 samples the supercell's whole zone with one special k-point.", "Fixed settings of the search for hops, unless a run says otherwise: BFGS relaxes the defect's forms to 0.015 eV/Å or for 150 steps, whichever comes first. Each hop is first relaxed halfway along, in up to 5 of the roomiest ways past the atoms in between. Only hops that may bear on a barrier, and a few more, get a band, by one of those ways. Another way gets one only if its middle lies below that band's top, so a lower way can be missed. A band starts with 5 to 9 images between its ends, and has springs of 1 eV/Å² and the improved tangent. FIRE moves it to 0.3 eV/Å or for 25 steps, and then, with its top image climbing and looser limits for the others, to 0.04 eV/Å or for 80 steps. A band that passes a resting place is split there. A top image that hasn't settled is then moved on its own, by BFGS. A hop is given up if its ends relax to other places, if over 0.12 eV/Å is left on its top image, or if an atom jumps over 2.2 Å between images. In a larger cell BFGS relaxes each form and saddle to 0.01 eV/Å or for 110 steps, with a saddle kept from moving along its unstable mode, or along its band if none is found. It counts as lost there if its fastest atom's distance to one of its 4 nearest neighbours changes by over 0.3 Å. Any band still running 120 minutes into the search is stopped, and so is any relaxation at 180 minutes.", "Fixed settings of the denser bands in PET-MAD: up to 12 hops that still have no saddle, and may decide the easiest path or the barrier that was asked for, get such bands from two starts, and keep the lower. Those have 7 to 35 images between their ends, whatever number the run has set, and springs of 5 eV/Å². FIRE moves them whole for up to 250 steps, and only then do their top images climb, by BFGS. They are given up 220 minutes into the search, and in this potential the search's other two limits on time are 180 minutes longer than usual.", "Fixed settings of DFT's correction of a hop: it takes up to 10 quasi-Newton steps, which start from the potential's force constants and move no atom over 0.2 Å. They end once the next is predicted to change the energy by under 0.02 eV, or 0.06 after the last that is allowed, and that change is added. A saddle whose first forces reach 0.15 eV/Å (rms) is also tested by a step off it, if any step is left. HSE06 takes its own such steps after the semilocal functional's, from that one's geometry and force constants wherever it has settled the cell.", "The remaining notes are on the crystal's structure and ground state.", "In a wide-gap oxide of Ti, V, Nb, Ta, Mo or W, the gap in r²SCAN is typically 0 to 15% below the measured edge of absorption, by our tests."], "caution": "Some of these results are doubtful; see the notes after them.", "values": {"barrier_eV": 4.12, "path_crosses_the_crystal": "in all three directions", "hops_calculated_in_DFT": [{"between": "two Sr sites", "length_Å": 3.89, "direction": "along ⟨100⟩", "saddle_above_the_lowest_form_eV": 4.12}], "neighbours_of_the_moving_ion": {"at_the_limiting_saddle": "4 O at 2.25 Å and 2 Al at 2.90 Å", "nearest_other_atom_there": "Nb at 2.97 Å", "nearest_O_there_had_they_not_moved": "1.95 Å", "nearest_O_when_it_is_on_its_lattice_site": "12 at 2.75 Å"}, "size_correction_in_the_barrier_eV": -0.24, "by_the_learned_potential_alone": {"barrier_eV": 4.43, "energies_along_the_limiting_hop_without_size_correction_eV": [0.0, 0.48, 1.75, 3.49, 4.67, 3.82, 2.01, 0.57, 0.0], "limiting_hop_bows_by_Å": 0.0}}, "structure": {"cell": {"a": 7.788}, "sites": [["Sr", "8c", 0.25, 0.25, 0.25], ["Al", "4a", 0, 0, 0], ["Nb", "4b", 0.5, 0.5, 0.5], ["O", "24e", 0.2455, 0, 0]], "relaxed_in": "r²SCAN", "starting_structure": "a calculated one from the Materials Cloud three-dimensional crystals database, as copied in the data set Massive Atomic Diversity"}, "ground_state": {"method": "r²SCAN", "program": "dft", "energy_above_hull_meV_per_atom": 0, "magnetic_order": "none"}, "notes_on_the_results": {"notes": ["For comparison, r²SCAN by the DFT code puts the limiting saddle 4.34 eV above the same form of the vacancy, with the same correction for the cell's size, where HSE06 has 4.12. r²SCAN's forces were already small for the vacancy and the saddle, which it left as the potential had relaxed them.", "On the vacancy as the potential had relaxed it, HSE06 found forces of 0.28 eV/Å (rms), and took 1 step, which moved atoms by up to 0.01 Å. On the saddle as the potential had relaxed it, HSE06 found forces of 0.29 eV/Å (rms), and took 1 step, which moved atoms by up to 0.03 Å.", "The potential's own barrier is rough, as any over 3 eV is, since a potential learns few cells that are so squeezed.", "In the supercell the potential has 4.67 eV for the saddle that limits its own easiest path, and on the same structures, with no atom moved, a second potential, PET-OMat, has 4.43 eV.", "The search follows a limited number of forms and hops, and can miss a lower path. Of 2 candidate hops, 1 was followed to a saddle. The search dropped 1 of the 2 beforehand, for lying over about 5 eV halfway or for sliding to another resting place."]}, "run_times": {"this_property": ["HSE06 single point, 6 runs: from 6 s (10 atoms, 3×3×3 k-mesh) to 38 s (79 atoms, 1 k-point, charged cell) on 16 vCPUs (AMD EPYC), summing to 3.0 min.", "r²SCAN single point, 3 runs: from 5 s (10 atoms, 3×3×3 k-mesh) to 27 s (79 atoms, 1 k-point, charged cell) on 4 vCPUs (AMD EPYC), summing to 58 s.", "The learned potential PET-MAD, relaxations and nudged elastic bands for a vacancy's hops, then single points of the smaller cell in PET-OMat (79 atoms, at least 1 path, minima and saddles relaxed again with 319 atoms): 2.8 min on 16 vCPUs (AMD EPYC).", "The learned potential PET-MAD, finite-difference Hessian to precondition DFT's steps, 2 runs (79 atoms): 74 to 77 s each on 4 vCPUs (Intel Xeon).", "Together these used 1.8 vCPU-hours."]}}